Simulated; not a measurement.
{"formula": "Ir3Ge4", "space_group": "C2/m", "property": "relaxed structure and formation energy", "method": {"name": "r²SCAN", "program": "our DFT code", "known_error": "On alloys and other crystals with few anions or none in our tests, it missed measured formation enthalpies by 0.05 eV per atom and volumes by 1.5% on average. Its competing phases and elements may have used one too. Put on one zero, their energies agreed within 0.13 meV per atom in nine of ten, but about one magnetic run in fifty ended in another state."}, "notes": ["A learned potential took the relaxation's first steps, and DFT finished it. No distortion of lower symmetry was looked for, except any that an order of spins or orbitals brings, so the crystal may be unstable against one.", "The values with spin–orbit coupling rest on a further run, with no atom moved. All the others leave it out. In our tests on six compounds, our DFT code and VASP differed by 0.01 eV per atom on average in the coupling's effect on the formation energy.", "The hull is built from a list of measured and predicted phases of these elements, in the same method. Most of those were relaxed by a learned potential and then loosely by DFT, which in a few left the potential's cell as it was.", "In our tests the cohesive energies of 22 transition metals missed by 0.4 eV per atom on average, and a compound carries its elements' errors in proportion.", "The states at the Fermi level are averaged over about 0.1 eV.", "A label such as Ir1 counts that element's sites, in the structure's order.", "The formation energy is relative to fcc Ir and diamond Ge."], "values": {"formation_energy_eV_per_atom": -0.289, "energy_above_hull_meV_per_atom": 53, "cohesive_energy_eV_per_atom": 5.56, "band_gap_eV": 0.0, "states_at_fermi_level_per_eV_per_atom": 0.43, "unenhanced_sommerfeld_coefficient_mJ_per_K2_per_mol_of_atoms": 1.02, "density_g_per_cm3": 11.72, "volume_Å3_per_atom": 17.55, "magnetic_order": "none", "formation_energy_with_spin_orbit_eV_per_atom": -0.271, "band_gap_with_spin_orbit_eV": 0.0, "states_at_fermi_level_with_spin_orbit_per_eV_per_atom": 0.45, "dimensions_of_bonding": 3, "is_polar": false, "nearest_neighbours_Å": {"Ir–Ge": 2.38}, "neighbours": {"Ir1": "6 Ge at 2.48 Å and 2 Ir at 2.89 Å", "Ir2": "6 Ge at 2.38 to 2.61 Å and 3 Ir (1 at 2.89 and 2 at 3.04 Å)", "Ge1": "4 Ir (2 at 2.45, 1 at 2.48 and 1 at 2.59 Å) and 2 Ge at 2.91 Å", "Ge2": "5 Ir (1 at 2.38, 2 at 2.48 and 2 at 2.61 Å)"}, "lowest_mixture_of_other_formulas": [{"formula": "Ir4Ge5", "space_group": "P-4c2", "share_of_atoms": 0.964, "formation_energy_eV_per_atom": -0.355, "structure_is_from": "the Materials Project"}, {"formula": "Ge", "share_of_atoms": 0.036}], "energy_above_that_mixture_meV_per_atom": 53}, "structure": {"cell": {"a": 12.199, "b": 3.59, "c": 6.163, "beta": 114.44}, "sites": [["Ir", "2a", 0, 0, 0], ["Ir", "4i", 0.2551, 0, 0.3049], ["Ge", "4i", 0.1574, 0, 0.843], ["Ge", "4i", 0.403, 0, 0.706]], "relaxed_in": "r²SCAN", "before_relaxation": {"source": "a calculated one from the Alexandria database", "space_group": "C2/m", "cell": {"a": 12.273, "b": 3.672, "c": 6.149, "beta": 114.12}, "sites": [["Ir", "2a", 0, 0, 0], ["Ir", "4i", 0.2538, 0, 0.3046], ["Ge", "4i", 0.1572, 0, 0.8384], ["Ge", "4i", 0.4031, 0, 0.7095]]}}, "notes_on_the_results": {"notes": ["Another structure of this formula, one built by analogy with a form of Ir₃Si₄, in space group Pnma, lies 1 meV per atom above the crystal, which counts as a tie, and its volume is about 9% smaller.", "No lower state came from starting with parallel spins."]}, "run_times": {"relaxation_and_ground_state": ["The learned potential PET-MAD, first guess at the structure, which DFT may not use (7 atoms): 14 s on 4 vCPUs (AMD EPYC).", "Our DFT code, r²SCAN single point, 4 runs (7 atoms): from 9 s (80 k-points, spin-polarised) to 15 s (288 k-points, spin-polarised, light settings) on 4 vCPUs (AMD EPYC), summing to 48 s.", "Our DFT code, r²SCAN single point (7 atoms, 768 k-points): 9 s on 16 vCPUs (AMD EPYC).", "Our DFT code, r²SCAN relaxation (7 atoms, 324 k-points, 8 steps): 13 s on 16 vCPUs (AMD EPYC).", "Our DFT code, r²SCAN single point with band energies (7 atoms, 384 k-points, bands at 465 k-points): 9 s on 16 vCPUs (AMD EPYC).", "Our DFT code, r²SCAN single point with density of states (7 atoms, 225 k-points, 1,800-point k-mesh for the density of states): 7 s on 16 vCPUs (AMD EPYC).", "Our DFT code, r²SCAN+SOC single point with density of states (7 atoms, 225 k-points, 1,800-point k-mesh for the density of states): 36 s on 16 vCPUs (AMD EPYC).", "Together these used 24 vCPU-minutes."]}}